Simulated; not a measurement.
{"formula": "Li8N2Te", "space_group": "I4_1md", "property": "point defect", "of": {"defect": "Te on N's site"}, "method": {"name": "HSE06 supercell at one k-point, with the atoms held where r²SCAN left them after a search in PBEsol, and corrected for its size", "program": "VASP 6.6.1, with our DFT code for the band gap and the permittivities, and pydefect 0.10.1 for the correction"}, "notes": ["Charges from +1 to −1 were calculated, in a supercell of 88 atoms whose images lie 10.1 Å apart. There, at one mean-value k-point, away from Γ, VASP relaxed ten defect structures with PBEsol, and then, with r²SCAN, the best at each charge that the defect held. A relaxation stops, often at its first step in the second functional, once it is predicted to gain under 4 meV more in the first or 8 meV in the second, and that gain is counted. One that runs out of steps may have up to 50 meV left. The size correction (after Kumagai and Oba) uses a static permittivity of 14.9 to 15.2 by axis.", "Only the nearest neighbours are listed, so longer bonds may be left out.", "The remaining notes are on the crystal's structure and ground state.", "The gap in r²SCAN is typically 20 to 30% too narrow, by our tests."], "caution": "Some of these results are doubtful; see the notes after them.", "values": {"host_band_gap_eV": 3.39, "stable_charges": [1, 0], "further_charges_may_be_stable": true, "transition_levels": [{"charges": "+1/0", "above_valence_band_eV": 3.36, "below_conduction_band_eV": 0.03, "kind": "shallow donor"}]}, "structure": {"cell": {"a": 7.167, "c": 10.191}, "sites": [["Li", "4a", 0, 0, 0], ["Li", "4a", 0, 0, 0.4178], ["Li", "8b", 0, 0.1542, 0.1845], ["Li", "16c", 0.1861, 0.2456, 0.5476], ["N", "8b", 0, 0.269, 0.3759], ["Te", "4a", 0, 0, 0.7296]], "relaxed_in": "r²SCAN", "starting_structure": "a calculated one from the Materials Project"}, "ground_state": {"method": "r²SCAN", "program": "our DFT code", "energy_above_hull_meV_per_atom": 0, "magnetic_order": "none"}, "notes_on_the_results": {"notes": ["VASP then ran HSE06 on two of the defect's structures and on the perfect cell, with the atoms held. Those are the states that were stable in r²SCAN or might become so, and the hybrid hasn't tested any other charge. The valence-band top is the perfect cell's highest level, moved by r²SCAN's step from its k-point to the true top, and the gap of 3.4 eV is HSE06's by our DFT code. These values leave out spin–orbit coupling, which narrows the ground state's gap by 0.04 eV.", "As the Fermi level rises through the gap, the defect's charge goes from +1 to 0. (+1/0) is shallow: no deeper state of its electron was found, and a hydrogen-like model with a calculated band mass of 0.5 free-electron masses binds it by roughly 0.03 eV. No negative state was found to be stable in the gap.", "Counting from the valence-band top, the study from r²SCAN's energies, in the same gap, has (+1/0) shallow, about 0.03 eV from the conduction-band bottom by a hydrogen-like model.", "At a charge of +1, it has 10 Li at 2.43 to 2.78 Å, where N had 9 Li at 1.97 to 2.21 Å, and 4 Li atoms have moved 0.6 to 0.8 Å off their sites.", "In HSE06 some of the charge is in a band at a charge of 0, so that state is left out.", "At a charge of −1 the extra electrons spread widely from each of the search's usual starting structures that settled in PBEsol, whose conduction band lies too low. So four distorted starting structures were relaxed again at a k-point where that band lies 0.31 eV higher. None gave a settled structure with those electrons localised in the gap. A DX centre isn't ruled out.", "These further numbers aren't settled. A state at a charge of 0 isn't counted, since some of the charge is in a band. If it is counted, then by HSE06's own states, at +1 and 0, (+1/0) lies 0.08 eV below the conduction-band bottom. The energy of so spread an electron depends on the cell. At its one k-point, the perfect crystal's lowest empty level lies 0.35 eV above the conduction-band bottom, and the electron gains up to 0.12 eV by exchange with itself.", "A shallow level's depth isn't the hybrid's own, since the model takes its mass and permittivity from the study in r²SCAN. HSE06 often makes so wide a gap too narrow, by a few tenths of an eV or, in the widest, by over 2 eV, so levels may lie further from one edge or both than is given, and one just inside the true gap may be missed."], "on_the_method": {"known_error": "This sort of defect wasn't checked systematically, but donors' levels deeper than 0.1 eV were 0.3 eV from measured ones on average, and anion vacancies' 0.5 eV."}}, "run_times": {"this_property": ["Our DFT code, r²SCAN single point (22 atoms, 75 k-points): 12 s on 4 vCPUs (AMD EPYC).", "Our DFT code, HSE06 single point with band energies (22 atoms, 75 k-points, bands at 4 k-points): 1.8 min on 16 vCPUs (AMD EPYC).", "Our DFT code, r²SCAN single point with band energies (22 atoms, 75 k-points, bands at 4 k-points): 11 s on 4 vCPUs (AMD EPYC).", "Our DFT code, r²SCAN DFPT Γ-point phonons, permittivity and Born charges with their ground state (22 atoms, 75 k-points, further k-points of its own for the field's response): 39 s on 16 vCPUs (AMD EPYC).", "pydefect, finite-size charge corrections, 10 runs: 2 to 3 s each on 4 vCPUs (AMD EPYC), summing to 23 s.", "Its runs, timed or not, include those on the perfect crystal, and the semilocal search for the defect's structures."]}}